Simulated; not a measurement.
{"formula": "Zr3MnNi8", "space_group": "R3m", "property": "orbital make-up of the electronic states", "method": {"name": "r²SCAN, with Löwdin's projections of the states", "program": "our DFT code", "known_error": "In our tests on 61 crystals, our DFT code and VASP agreed within 0.05 eV on a centre and 1 point on a share nine times in ten, but another choice of orbitals often changes a share by 10 to 60% of itself, and typically moves a centre by 0.1 eV, or by 0.3 for an early metal's d and 0.7 for a metal's p."}, "notes": ["Our DFT code projects the states on free atoms' orbitals, made orthogonal by Löwdin's method, and our own script averages over energy, so counts and shares are approximate.", "A shell's centre is the mean energy of the middle 80% of its filled states, over all its element's atoms, and its marks are the means around their 10% and 90% points. Its count includes its share of the bonds, so a formally empty shell has one too.", "Energies are from the Fermi level, and states are counted down to −12 eV, or −17 for Zr 4d. A shell may have gaps between its marks, so its centre is a mean and needn't be a level. Weight in a distant band can pull a mark far out, and the centre too.", "Densities of states are of both spins, and are converged to about 5%, except beside narrow peaks and in dips. Those at the Fermi level are averaged over about 0.1 eV, so beside a steep edge they take in its tail.", "The rest of the states lies in shells that aren't named, such as most elements' outer s, or in no orbital, as between the atoms. Most metals' empty p shells aren't projected on, so their neighbours' counts and shares take in part of that weight.", "The remaining notes are on the crystal's structure and ground state.", "r²SCAN can give a metal moments that are too large, or that the real one lacks, and can choose the wrong order."], "structure": {"cell": {"a": 4.822, "c": 23.778}, "sites": [["Zr", "3a", 0, 0, 0], ["Zr", "3a", 0, 0, 0.1278], ["Zr", "3a", 0, 0, 0.516], ["Mn", "3a", 0, 0, 0.6373], ["Ni", "3a", 0, 0, 0.3188], ["Ni", "3a", 0, 0, 0.8188], ["Ni", "9b", 0.1663, 0.8337, 0.4024], ["Ni", "9b", 0.1685, 0.8315, 0.9026]], "relaxed_in": "r²SCAN", "starting_structure": "a calculated one from the Alexandria database"}, "values": {"filled_shells": {"Zr 4d": {"electrons_per_atom": 3.2, "centre_eV": -2.75, "lower_mark_eV": -4.9, "upper_mark_eV": -0.5}, "Mn 3d": {"electrons_per_atom": 5.5, "centre_eV": -3.32, "lower_mark_eV": -4.6, "upper_mark_eV": -1.5}, "Ni 3d": {"electrons_per_atom": 8.8, "centre_eV": -2.27, "lower_mark_eV": -3.8, "upper_mark_eV": -0.9}}, "states_at_the_fermi_level_per_eV_per_atom": 0.59, "mean_states_per_eV_per_atom_in_ranges_from_the_fermi_level": {"−1.5 to 0 eV": 1.41, "−0.3 to 0 eV": 0.69, "0 to 0.3 eV": 0.62, "0 to 1.5 eV": 0.93}, "shares_at_the_fermi_level_percent": {"Ni 3d": 46, "Zr 4d": 27, "Mn 3d": 4, "the rest": 23}, "states_at_the_fermi_level_per_eV_per_atom_of_its_element": {"Zr 4d": 0.64, "Mn 3d": 0.29, "Ni 3d": 0.4}}, "ground_state": {"method": "r²SCAN", "program": "our DFT code", "energy_above_hull_meV_per_atom": 12, "magnetic_order": "ferromagnetic"}, "notes_on_the_results": {"notes": ["Within 1.5 eV of the Fermi level the density of states, per eV and atom and averaged over about 0.1 eV, is highest (2.64) at −1.30 eV. Within 1.5 eV of the Fermi level it is lowest (0.53) at the upper end of that range."]}, "run_times": {"this_property": ["Our DFT code, r²SCAN single point with density of states (12 atoms, 9×9×9 k-mesh, 16×16×16 k-mesh for the density of states, spin-polarised): 4.4 min on 16 vCPUs (Intel Xeon)."]}}